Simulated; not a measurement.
{"formula": "NaPb2MnCl8", "space_group": "P2/m", "property": "orbital make-up of the electronic states", "method": {"name": "r²SCAN+U+rVV10 (U = 1.7 eV on Mn), with Löwdin's projections of the states", "program": "our DFT code", "known_error": "In our tests on eleven compounds of Cr to Ni, VASP's U, which acts on other orbitals than our DFT code's, gave the d states 1 to 9 points more of the valence edge, in one made the lowest empty state another band's, and moved the d states' centre up by up to 0.4 eV and the anion's p down by up to 0.6 in the five where those were compared, while another choice of orbitals often changes a share by 10 to 60% of itself."}, "notes": ["Our DFT code projects the states on free atoms' orbitals, made orthogonal by Löwdin's method, and our own script averages over energy, so counts and shares are approximate.", "A shell's centre is the mean energy of the middle 80% of its filled states, over all its element's atoms, and its marks are the means around their 10% and 90% points. Its count includes its share of the bonds, so a formally empty shell has one too.", "Energies are from the Fermi level, and states are counted down to −12 eV, or −17 for Pb 6s, Pb 6p and Cl 3p. A shell may have gaps between its marks, so its centre is a mean and needn't be a level. Weight in a distant band can pull a mark far out, and the centre too.", "The U lowers the filled states of the shell that it acts on and raises the empty ones, so these figures depend on its size.", "Densities of states are of both spins, and are converged to about 5%, except beside narrow peaks and in dips. Those at the Fermi level are averaged over about 0.1 eV, so beside a steep edge they take in its tail.", "The rest of the states lies in shells that aren't named, such as most elements' outer s, or in no orbital, as between the atoms. Most metals' empty p shells aren't projected on, so their neighbours' counts and shares take in part of that weight.", "These states are calculated without spin–orbit coupling, which would split Pb 6p.", "The remaining notes are on the crystal's structure and ground state.", "r²SCAN+U+rVV10 can choose the wrong magnetic order, or give one to a crystal that really has none."], "caution": "The crystal's structure or ground state is in some doubt; see the notes after the results.", "values": {"filled_shells": {"Pb 6s": {"electrons_per_atom": 1.9, "centre_eV": -6.19, "lower_mark_eV": -8.4, "upper_mark_eV": -0.5}, "Pb 6p": {"electrons_per_atom": 1.3, "centre_eV": null, "lower_mark_eV": null, "upper_mark_eV": -2.0}, "Mn 3d": {"electrons_per_atom": 5.1, "centre_eV": -3.48, "lower_mark_eV": -4.4, "upper_mark_eV": -1.1}, "Cl 3p": {"electrons_per_atom": 5.5, "centre_eV": -2.13, "lower_mark_eV": -3.9, "upper_mark_eV": -0.9}}, "states_at_the_fermi_level_per_eV_per_atom": 0.2, "mean_states_per_eV_per_atom_in_ranges_from_the_fermi_level": {"−1.5 to 0 eV": 0.83, "−0.3 to 0 eV": 0.31, "0 to 0.3 eV": 0.2, "0 to 1.5 eV": 0.056}, "shares_at_the_fermi_level_percent": {"Cl 3p": 67, "Mn 3d": 17, "Pb 6s": 12, "Pb 6p": 2, "the rest": 2}, "states_at_the_fermi_level_per_eV_per_atom_of_its_element": {"Pb 6s": 0.14, "Pb 6p": 0.019, "Mn 3d": 0.42, "Cl 3p": 0.2}}, "structure": {"cell": {"a": 6.164, "b": 8.179, "c": 6.448, "beta": 91.19}, "sites": [["Na", "1a", 0, 0, 0], ["Pb", "2l", 0.5, 0.2552, 0.5], ["Mn", "1b", 0, 0.5, 0], ["Cl", "2m", 0.2576, 0, 0.66], ["Cl", "2n", 0.2254, 0.5, 0.6864], ["Cl", "4o", 0.2248, 0.2798, 0.1463]], "relaxed_in": "r²SCAN+U+rVV10 (U = 1.7 eV on Mn)", "starting_structure": "a calculated one from the Alexandria database"}, "ground_state": {"method": "r²SCAN+U+rVV10", "program": "our DFT code", "energy_above_hull_meV_per_atom": 68, "magnetic_order": "ferromagnetic", "kind_of_order_is_decided_in_this_method": false}, "notes_on_the_results": {"notes": ["Part of Pb 6p lies far down, among the s bands, which pull its lower mark down to −14.5 eV, and can pull its centre too, which comes out at −5.09 eV, so neither is given as a value.", "Within 1.5 eV of the Fermi level the density of states, per eV and atom and averaged over about 0.1 eV, is highest (1.93) at −1.25 eV. Within 1.5 eV of the Fermi level it is lowest (0.000) at the upper end of that range.", "The remaining notes are on the crystal's structure and ground state.", "The magnetic order is undecided, since the lowest states are too close to rank with confidence.", "The electrons with a U may settle in several states, and this is the lowest that a search found in this cell.", "The ground state's Fermi level lies about 0.5 eV below a gap of about 3.1 eV, with 1 hole between them for every 12 atoms.", "The crystal comes out as a metal with its U, which suits insulators: a U favours moments, and an order of charges or orbitals that would open a gap can be missed."]}, "run_times": {"this_property": ["Our DFT code, r²SCAN+U+rVV10 single point with density of states (12 atoms, 180 k-points, 880-point k-mesh for the density of states, spin-polarised): 55 s on 16 vCPUs (AMD EPYC)."]}}